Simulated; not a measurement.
{"title": "On β-ZrF₄(100), one Zr atom takes 4 CH₃COO in exchange for the surface's halide", "sort": "ligand exchange", "process": "A model of a step in thermal atomic layer etching. Materials and reagents are varied systematically, so this pair needn't be a known or workable etch.", "surface": "β-ZrF₄(100). The reacting atom is one of the top Zr atoms, chosen for its low coordination. It starts with 6 F as neighbours, of which 1 F is terminal.", "notation": "Each energy is that of its equation's right side less the left, so it's negative where energy is released. What isn't in square brackets is a gas.", "series": [{"series": "On fluorides and fluorinated surfaces, a metal atom takes 4 CH₃COO in exchange for the surface's halide", "what_changes": "the surface", "here": "β-ZrF₄(100)"}, {"series": "On β-ZrF₄(100), one Zr atom takes 4 of an anionic ligand in exchange for the surface's halide", "what_changes": "the ligand", "here": "CH₃COO"}, {"series": "On β-ZrF₄(100), one Zr atom takes one CH₃COO after another", "what_changes": "their number", "here": 4}, {"series": "On fluorides and fluorinated surfaces, a metal atom takes as many CH₃COO as its valence", "what_changes": "the surface", "here": "β-ZrF₄(100)"}], "method": {"slab": "The slab was cut from the crystal, at r²SCAN+rVV10's lattice, as a stoichiometric and nonpolar one whose ending the learned potential PET-MAD chose. Both its sides were relaxed in r²SCAN+rVV10 before its lowest atoms were held. For this record DFT relaxed all but the 54 held atoms of the slab's 160 (Zr₃₂F₁₂₈), in a periodic cell of 12.59 by 12.59 Å at 75° (1.54 nm²) that is 32.5 Å high.", "dft": "Plane-wave PAW DFT in our DFT code, with a cutoff of 570 eV (around which the plane waves fade out), the Γ point alone, Gaussian smearing of 0.02 eV and a dipole correction. Each gas is one molecule in a box, at the same cutoff. Structures were converged on r²SCAN+rVV10's own forces, to 0.03 eV/Å unless a doubt says otherwise, by our optimiser, in which a learned potential only chooses the next point. Each energy is then a single point with a search for lower electronic states, magnetic ones included. The values in HSE06-D3(BJ), rev-vdW-DF2, RPBE and ωB97M-V are such single points on r²SCAN+rVV10's structures, and not those methods' own minima or saddles. RPBE has no dispersion term, so can put a state that dispersion binds, as it does a large adsorbed molecule, far too high.", "search": "Each changed surface was searched with the potential PET-MAD-S 1.6, learned from r²SCAN without spin, with D3(BJ) added, in 432 to 480 relaxations from random starts, short hot dynamics, ligands placed anew and hops of anions. Only forms in which every ligand is whole and bonded to the reacting atom, and no other metal atom has moved by over 1.6 Å, were counted. Those counts include a deeper search, from new starts and with more moves of anions, for the surface with 3 CH₃COO on its Zr atom and 3 F fewer, the surface with 4 CH₃COO on its Zr atom and 4 F fewer and the surface without its Zr atom and 4 F. The vacancy was also searched without the limit on moves, which gained 0.1 eV at most. Molecules' shapes and spins were searched with the learned potential OrbMol-v2. DFT relaxed the lowest one or few of each, and its own lowest is given. A lower form may exist.", "crystal": "The bulk crystal is ZrF₄ in the space group C2/c, relaxed in r²SCAN+rVV10, with a 3×3×4 mesh of k-points."}, "known_errors": ["This sort missed our check against the temperatures at which chlorosilanes and TiCl₄ begin to etch fluoride powders, which tests only an order. Over 17 cases, the energy of an atom's whole removal from one flat face in r²SCAN+rVV10 put 28 of 38 like pairs (74%) in the measured order, where the mark was 75% and chance gives 50%. Those cases rest on seven slabs, and no other ligand or sort of surface was tested.", "A search with twice the effort and another seed led DFT to a form of one of the changed surfaces over 0.1 eV lower in 11 of 46 repeated cases (by up to 1.33 eV). Those repeats were made without any deeper search. On halides, slabs with 1.5 to 2.1 times the atoms changed 12 cases' energies by 0.076 eV on average (2.1% of their mean size), and by at most 0.22. VASP, on the same structures and where it found the same total moments, changed 26 cases' energies by 0.035 eV on average (1.3% of their mean size), and by at most 0.18. A finer k-mesh changed 24 cases' energies by 0.007 eV on average (0.2% of their mean size), and by at most 0.08.", "With two or more ligands on the atom, one search alone can miss a far lower form. ", "Molecules and crystals passed our check of the changes between like cases, against measured or tabulated enthalpies, which include the vibrations that these energies lack. r²SCAN+rVV10's mean errors, with their shares of the enthalpies' mean size, were 0.17 eV (5%) for 19 sublimations of halides, 0.10 eV (9%) for 13 gaseous dimers and adducts, 0.31 eV (33%) for 9 gas reactions that each exchange two to four F for Cl (half of it from InF₃ alone) and 0.33 eV (35%) for 4 reactions that form gaseous acetylacetonates. In the first two groups its values mostly lie above the enthalpies. On r²SCAN+rVV10's structures the four shares were 4, 8, 50 and 52% in HSE06-D3(BJ); 11, 10, 39 and 46% in rev-vdW-DF2; 43, 42, 41 and 53% in RPBE; 4, 5, 35 and 24% in ωB97M-V.", "Energies are electronic ones, extrapolated to no smearing, with no zero-point, thermal or entropy terms and no spin–orbit coupling. They hold for this slab and coverage, and the slab's size wasn't varied for this case.", "These are differences between minima. No barrier was calculated, nor any decomposition of the ligands, and each gas is the one written molecule, though some would condense or form larger ones."], "values": [{"quantity": "energy to take up the last ligand from its acid", "definition": "[the surface with 3 CH₃COO on its Zr atom and 3 F fewer] + CH₃COOH → [the surface with 4 CH₃COO on its Zr atom and 4 F fewer] + HF", "eV": {"r²SCAN+rVV10": 0.81, "HSE06-D3(BJ)": 0.99, "rev-vdW-DF2": 0.87, "RPBE": 1.77, "ωB97M-V": 0.77}, "agreement": "The 4 methods with dispersion agree on the sign, and span 0.22 eV, or 27% of r²SCAN+rVV10's value. RPBE, without dispersion, has the same sign as r²SCAN+rVV10."}, {"quantity": "energy for the atom to leave with its ligands", "definition": "[the surface with 4 CH₃COO on its Zr atom and 4 F fewer] → [the surface without its Zr atom and 4 F] + Zr(CH₃COO)₄", "eV": {"r²SCAN+rVV10": 4.45, "HSE06-D3(BJ)": 3.98, "rev-vdW-DF2": 3.3, "RPBE": -0.76, "ωB97M-V": 4.62}, "agreement": "The 4 methods with dispersion agree on the sign, and span 1.32 eV, or 30% of r²SCAN+rVV10's value. RPBE, without dispersion, has the opposite sign to r²SCAN+rVV10."}, {"quantity": "energy for the atom to leave as its plain halide", "definition": "[the starting surface] → [the surface without its Zr atom and 4 F] + ZrF₄", "eV": {"r²SCAN+rVV10": 3.45, "HSE06-D3(BJ)": 3.1, "rev-vdW-DF2": 2.56, "RPBE": 0.65, "ωB97M-V": 3.49}, "agreement": "The 4 methods with dispersion agree on the sign, and span 0.93 eV, or 27% of r²SCAN+rVV10's value. RPBE, without dispersion, has the same sign as r²SCAN+rVV10."}, {"quantity": "energy of the whole removal from this site", "definition": "[the starting surface] + 4 CH₃COOH → [the surface without its Zr atom and 4 F] + Zr(CH₃COO)₄ + 4 HF", "eV": {"r²SCAN+rVV10": 3.82, "HSE06-D3(BJ)": 3.6, "rev-vdW-DF2": 3.22, "RPBE": 2.19, "ωB97M-V": 3.82}, "agreement": "The 4 methods with dispersion agree on the sign, and span 0.60 eV, or 16% of r²SCAN+rVV10's value. RPBE, without dispersion, has the same sign as r²SCAN+rVV10."}, {"quantity": "energy of the whole removal from the bulk crystal", "definition": "[one Zr atom's share of the bulk crystal] + 4 CH₃COOH → Zr(CH₃COO)₄ + 4 HF", "eV": {"r²SCAN+rVV10": 2.97, "HSE06-D3(BJ)": 2.79, "rev-vdW-DF2": 2.55, "RPBE": 1.91, "ωB97M-V": 2.95}, "agreement": "The 4 methods with dispersion agree on the sign, and span 0.42 eV, or 14% of r²SCAN+rVV10's value. RPBE, without dispersion, has the same sign as r²SCAN+rVV10."}], "notes": ["In the search for the surface with 4 CH₃COO on its Zr atom and 4 F fewer, the learned potential met a form 0.65 eV below its own lowest, in which a ligand was no longer bonded to the reacting atom, and which DFT didn't calculate. That form was passed over, so the state may be metastable."], "states": {"about": "All of these are r²SCAN+rVV10's, unless a key names another method. An atom's number is its place in the cell, and a bonded neighbour is any atom within about 1.3 times the sum of the covalent radii. A slab's gap and edges are those of the whole thin slab at its k-points, surface states and underside included, so they aren't the material's own. Where a molecule has no bound empty level, its LUMO is a state of its box. The dipole is the whole cell's, and is positive where its positive end is on top. Numbers differ from state to state. Positions are those of the reacting atom, its ligands and their bonded neighbours, or of the atoms around a vacancy, with the vacuum along +z.", "each": [{"state": "the starting surface", "formula": "Zr₃₂F₁₂₈", "bonded_neighbours_Å": {"Zr25": "F143 1.87, F133 2.02, F110 2.03, F119 2.04, F124 2.05, F116 2.12"}, "bonds_that_tie_it_to_the_surface_Å": {"Zr25": [2.02, 2.03, 2.04, 2.05, 2.12]}, "bader_charges_e": {"Zr25": 2.88}, "gap_eV": {"r²SCAN+rVV10": 5.56, "HSE06-D3(BJ)": 7.06}, "band_edges_from_the_vacuum_eV": {"r²SCAN+rVV10": {"highest_filled": -10.82, "lowest_empty": -5.26}, "HSE06-D3(BJ)": {"highest_filled": -11.98, "lowest_empty": -4.92}}, "dipole_e_Å": 0.01, "positions_Å": "Zr25 15.18 11.83 17.91; F110 17.09 11.22 18.23; F116 15.98 12.85 16.23; F119 13.26 11.81 17.20; F124 15.23 10.32 16.52; F133 14.82 13.74 18.44; F143 14.66 11.03 19.52"}, {"state": "the surface with 3 CH₃COO on its Zr atom and 3 F fewer", "formula": "Zr₃₂C₆H₉O₆F₁₂₅", "other_starts_relaxed_by_dft_lie_higher_by_eV": [0.55], "bonded_neighbours_Å": {"Zr25": "F119 2.08, F110 2.12, F116 2.13, F132 2.14, F123 2.16, O175 2.12, O165 2.13, O161 2.20"}, "bonds_that_tie_it_to_the_surface_Å": {"Zr25": [2.08, 2.12, 2.13, 2.14, 2.16]}, "ligands'_bonds_to_metal_atoms_Å": ["CH₃COO: O158–Zr23 2.04, O161–Zr25 2.20", "CH₃COO: O165–Zr25 2.13, O168–Zr21 2.15", "CH₃COO: O172–Zr24 2.13, O175–Zr25 2.12"], "rise_from_its_starting_place_Å": 0.05, "bader_charges_e": {"Zr25": 2.89, "O158": -1.26, "O161": -1.25, "O165": -1.27, "O168": -1.27, "O172": -1.27, "O175": -1.26, "sum over the ligands": -1.9}, "gap_eV": {"r²SCAN+rVV10": 4.16, "HSE06-D3(BJ)": 5.5}, "dipole_e_Å": 1.25}, {"state": "the surface with 4 CH₃COO on its Zr atom and 4 F fewer", "formula": "Zr₃₂C₈H₁₂O₈F₁₂₄", "other_starts_relaxed_by_dft_lie_higher_by_eV": [0.01, 0.01, 0.04], "bonded_neighbours_Å": {"Zr25": "F131 2.10, F118 2.12, F115 2.17, F122 2.24, O164 2.19, O160 2.20, O174 2.26, O181 2.32, O178 2.40, C179 2.77"}, "bonds_that_tie_it_to_the_surface_Å": {"Zr25": [2.1, 2.12, 2.17, 2.24]}, "ligands'_bonds_to_metal_atoms_Å": ["CH₃COO: O157–Zr23 2.03, O160–Zr25 2.20", "CH₃COO: O164–Zr25 2.19, O167–Zr21 2.15", "CH₃COO: O171–Zr24 2.09, O174–Zr25 2.26", "CH₃COO: O178–Zr21 2.20, O178–Zr25 2.40, O181–Zr25 2.32"], "rise_from_its_starting_place_Å": 0.18, "bader_charges_e": {"Zr25": 2.86, "O157": -1.25, "O160": -1.24, "O164": -1.25, "O167": -1.28, "O171": -1.26, "O174": -1.28, "O178": -1.28, "O181": -1.21, "sum over the ligands": -2.57}, "gap_eV": {"r²SCAN+rVV10": 4.04, "HSE06-D3(BJ)": 5.38}, "band_edges_from_the_vacuum_eV": {"r²SCAN+rVV10": {"highest_filled": -7.6, "lowest_empty": -3.56}, "HSE06-D3(BJ)": {"highest_filled": -8.54, "lowest_empty": -3.17}}, "dipole_e_Å": 1.47, "positions_Å": "Zr21 18.52 9.62 17.86; Zr23 11.30 11.25 16.98; Zr24 13.82 15.77 17.84; Zr25 15.15 12.00 18.08; F115 15.96 12.85 16.26; F118 13.38 11.43 17.08; F122 15.59 10.43 16.55; F131 14.00 13.71 17.67; O157 11.53 11.74 18.94; C158 12.37 12.23 19.80; C159 11.77 12.79 21.04; O160 13.60 12.26 19.62; H161 11.20 13.68 20.76; H162 11.07 12.07 21.47; H163 12.55 13.06 21.75; O164 14.87 10.01 18.95; C165 15.60 9.02 19.24; C166 15.11 8.05 20.27; O167 16.75 8.79 18.74; H168 15.16 7.04 19.87; H169 15.79 8.09 21.12; H170 14.10 8.29 20.58; O171 15.45 15.65 19.15; C172 16.42 14.83 19.23; C173 17.51 15.13 20.21; O174 16.47 13.77 18.55; H175 18.46 14.73 19.86; H176 17.24 14.61 21.13; H177 17.57 16.19 20.41; O178 17.35 11.28 18.71; C179 17.14 11.59 19.96; C180 18.21 11.48 20.99; O181 16.00 12.00 20.24; H182 18.44 10.43 21.18; H183 19.12 11.94 20.62; H184 17.86 11.95 21.91"}, {"state": "CH₃COOH", "formula": "C₂H₄O₂", "bonded_neighbours_Å": {"H1": "O2 0.97"}, "bader_charges_e": {"H1": 0.59, "O5": -1.23}}, {"state": "HF", "formula": "HF", "bonded_neighbours_Å": {"H1": "F2 0.92"}, "bader_charges_e": {"H1": 0.72, "F2": -0.72}}, {"state": "the surface without its Zr atom and 4 F", "formula": "Zr₃₁F₁₂₄", "other_starts_relaxed_by_dft_lie_higher_by_eV": [0.0, 0.06, 0.11, 0.2], "bonded_neighbours_Å": {"F121": "Zr27 1.91", "F129": "Zr24 1.89", "F109": "Zr21 1.89", "Zr24": "F139 1.89, F129 1.89, F114 2.02, F115 2.12, F140 2.15, F120 2.17", "Zr21": "F109 1.89, F137 1.89, F138 2.05, F110 2.08, F112 2.13, F124 2.15", "Zr23": "F144 1.86, F111 2.04, F113 2.07, F116 2.07, F132 2.08, F123 2.09", "Zr26": "F89 2.03, F69 2.04, F120 2.05, F91 2.05, F67 2.09, F131 2.10, F128 2.11", "F116": "Zr23 2.07, Zr7 2.21"}, "gap_eV": {"r²SCAN+rVV10": 5.34, "HSE06-D3(BJ)": 6.87}, "dipole_e_Å": -0.05, "positions_Å": "Zr21 18.72 9.60 18.00; Zr23 11.12 11.19 16.97; Zr24 13.94 15.61 17.89; Zr26 16.74 14.57 15.05; F109 17.22 10.01 19.06; F116 12.07 10.85 15.17; F121 15.20 10.43 16.27; F129 13.27 13.93 18.42"}, {"state": "Zr(CH₃COO)₄", "formula": "ZrC₈H₁₂O₈", "bonded_neighbours_Å": {"Zr1": "8 O at 2.21 to 2.21, C24 2.57, C10 2.57, C3 2.57, C17 2.58"}, "bader_charges_e": {"Zr1": 2.71, "O2": -1.23, "O5": -1.25, "O9": -1.23, "O12": -1.25, "O16": -1.23, "O19": -1.25, "O23": -1.23, "O26": -1.25}, "homo_lumo_gap_eV": {"r²SCAN+rVV10": 4.83, "HSE06-D3(BJ)": 6.17}, "positions_Å": "Zr1 10.17 9.61 10.42; O2 11.65 8.42 9.29; C3 10.91 8.42 8.26; C4 11.31 7.73 7.00; O5 9.79 9.03 8.33; H6 11.22 8.42 6.17; H7 10.62 6.91 6.82; H8 12.33 7.36 7.08; O9 8.03 9.15 10.68; C10 8.29 7.98 11.10; C11 7.22 7.05 11.54; O12 9.52 7.63 11.16; H13 7.03 7.23 12.60; H14 6.29 7.26 11.00; H15 7.53 6.02 11.41; O16 11.78 9.36 11.92; C17 11.12 10.00 12.78; C18 11.64 10.21 14.16; O19 9.97 10.46 12.45; H20 12.70 9.97 14.21; H21 11.46 11.24 14.47; H22 11.09 9.56 14.84; O23 9.23 11.51 9.81; C24 10.36 12.03 9.55; C25 10.48 13.41 9.01; O26 11.40 11.32 9.76; H27 11.36 13.89 9.41; H28 9.58 13.98 9.22; H29 10.60 13.33 7.92"}, {"state": "ZrF₄", "formula": "ZrF₄", "bonded_neighbours_Å": {"Zr1": "F5 1.90, F3 1.90, F2 1.90, F4 1.90"}, "bader_charges_e": {"Zr1": 2.75, "F5": -0.69}}]}, "run_times": ["r²SCAN+rVV10 relaxation in our DFT code, with the learned potential PET-MAD choosing the steps, 17 runs (155 to 184 atoms): 52 to 285 s each on 16 vCPUs (AMD EPYC, Intel Xeon).", "r²SCAN+rVV10 single point in our DFT code, with a search for lower electronic states, 17 runs (155 to 184 atoms): 105 to 749 s each on 16 vCPUs (AMD EPYC, Intel Xeon).", "search for low forms with the learned potential PET-MAD and D3(BJ), 9 runs (155 to 184 atoms): 2,096 to 6,493 s each on 16 vCPUs (AMD EPYC, Intel Xeon).", "search for low forms with the learned potential PET-MAD and D3(BJ), 3 runs (155 to 160 atoms): 2,904 to 3,748 s each on 32 vCPUs (AMD EPYC).", "rev-vdW-DF2 single point in our DFT code, with a search for lower electronic states, 5 runs (155 to 184 atoms): 51 to 161 s each on 16 vCPUs (AMD EPYC, AMD EPYC 9755, Intel Xeon).", "RPBE single point in our DFT code, with a search for lower electronic states, 5 runs (155 to 184 atoms): 42 to 142 s each on 16 vCPUs (AMD EPYC, AMD EPYC 9755, Intel Xeon).", "HSE06-D3(BJ) single point in our DFT code, with a search for lower electronic states, 2 runs (155 to 160 atoms): 21 to 23 s each on one H200.", "ωB97M-V single point in our DFT code, with a search for lower electronic states (160 atoms): 59 s on one H200.", "HSE06-D3(BJ) single point in our DFT code, with a search for lower electronic states, 3 runs (155 to 184 atoms): 22 to 25 s each on one H100.", "ωB97M-V single point in our DFT code, with a search for lower electronic states, 4 runs (155 to 184 atoms): 62 to 82 s each on one H100.", "search for a molecule's low forms with the learned potential OrbMol-v2, 4 runs (2 to 29 atoms): 13 to 194 s each on 8 vCPUs (AMD EPYC, Intel Xeon).", "r²SCAN+rVV10 relaxation of a molecule in our DFT code, with the learned potential OrbMol-v2 choosing the steps, 4 runs (2 to 29 atoms): 12 to 80 s each on 16 vCPUs (AMD EPYC, Intel Xeon).", "r²SCAN+rVV10 single point of a molecule in our DFT code, with a search for lower electronic states, 3 runs (2 to 8 atoms): 32 to 44 s each on 8 vCPUs (AMD EPYC).", "rev-vdW-DF2 single point of a molecule in our DFT code, with a search for lower electronic states, 3 runs (2 to 8 atoms): 18 to 25 s each on 8 vCPUs (AMD EPYC).", "RPBE single point of a molecule in our DFT code, with a search for lower electronic states, 3 runs (2 to 8 atoms): 9 to 12 s each on 8 vCPUs (AMD EPYC).", "HSE06-D3(BJ) single point of a molecule in our DFT code, with a search for lower electronic states, 2 runs (2 to 8 atoms): 19 to 28 s each on 8 vCPUs (AMD EPYC).", "ωB97M-V single point of a molecule in our DFT code, with a search for lower electronic states, 2 runs (2 to 8 atoms): 66 to 117 s each on 8 vCPUs (AMD EPYC).", "r²SCAN+rVV10 single point of a molecule in our DFT code, with a search for lower electronic states (29 atoms): 64 s on 16 vCPUs (AMD EPYC).", "rev-vdW-DF2 single point of a molecule in our DFT code, with a search for lower electronic states (29 atoms): 46 s on 16 vCPUs (AMD EPYC).", "RPBE single point of a molecule in our DFT code, with a search for lower electronic states (29 atoms): 28 s on 16 vCPUs (AMD EPYC).", "HSE06-D3(BJ) single point of a molecule in our DFT code, with a search for lower electronic states (29 atoms): 137 s on 16 vCPUs (Intel Xeon).", "a run of our DFT code that needed more memory (29 atoms): 333 s on 16 vCPUs (Intel Xeon).", "ωB97M-V single point of a molecule in our DFT code, with a search for lower electronic states (29 atoms): 597 s on 32 vCPUs (Intel Xeon).", "HSE06-D3(BJ) single point of a molecule in our DFT code, with a search for lower electronic states (5 atoms): 12 s on one H200.", "ωB97M-V single point of a molecule in our DFT code, with a search for lower electronic states (5 atoms): 14 s on one H200.", "r²SCAN+rVV10 single point of the bulk crystal in our DFT code, with a search for lower electronic states (30 atoms): 18 s on 16 vCPUs (AMD EPYC).", "rev-vdW-DF2 single point of the bulk crystal in our DFT code, with a search for lower electronic states (30 atoms): 11 s on 16 vCPUs (AMD EPYC).", "RPBE single point of the bulk crystal in our DFT code, with a search for lower electronic states (30 atoms): 10 s on 16 vCPUs (AMD EPYC).", "HSE06-D3(BJ) single point of the bulk crystal in our DFT code, with a search for lower electronic states (30 atoms): 23 s on one H200.", "ωB97M-V single point of the bulk crystal in our DFT code, with a search for lower electronic states (30 atoms): 36 s on one H200."]}